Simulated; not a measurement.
{"formula": "InAlP2", "space_group": "P-4m2", "property": "a dopant's or impurity's charge states, levels and formation energy", "of": {"defect": "Ta on Al's site"}, "series": ["Guests on Al's site in InAlP2 (P-4m2)", "Ta on Al's site in different crystals"], "results": {"r²SCAN": {"method": {"name": "r²SCAN supercell at one k-point, searched from several starting structures in PBEsol, corrected for its size, and set against HSE06's band edges, with the energies of the states that are stable or nearly so from a larger supercell of 96 atoms", "program": "VASP 6.6.1 for the supercells and the alignment of the band edges, and our DFT code for the host's permittivities, gap in HSE06 and competing phases, with our own scripts for the search, the relaxations and the size correction", "known_error": "As it's run here, against 33 measured levels of 4d and 5d metals on a site (21 in Si or Ge), this method was 0.18 eV off on average, or 14% of the gap (35% at worst), and mostly too high, where guessing mid-gap is 26% off. Any that it didn't find in the gap (5) count as at its edge. That passed our mark. The tests of the method as it's run here weren't blind: the calculation, and our rules for which values count, were refined after results on those cases had been seen, though nothing was fitted to them. Formation energies were checked only for 8 interstitial 3d metals in Si, and were 0.43 eV (16%) from measured ones on average, and mostly too low.", "formation_energies": "They are VASP's, all shifted by under 0.01 eV, which is our DFT code's difference from it on single points at a charge of +1, each with its own elements. That is because VASP's PAW files here are lighter."}, "values": {"host_band_gap_in_HSE06_eV": 2.27, "stable_charges": [2, 1, 0, -1], "transition_levels": [{"charges": "+2/+1", "above_valence_band_eV": 0.59, "below_conduction_band_eV": 1.67}, {"charges": "+1/0", "above_valence_band_eV": 1.14, "below_conduction_band_eV": 1.13}, {"charges": "0/-1", "above_valence_band_eV": 2.24, "below_conduction_band_eV": 0.03}], "formation_energy_with_fermi_level_at_valence_band_top_eV": {"+2": 1.1, "+1": 1.69, "0": 2.83, "-1": 5.07, "-2": 7.88}, "formation_energy_with_fermi_level_in_mid_gap_eV": 2.83, "growth_for_these_energies": {"favours_the_defect": "most", "chemical_potentials_from_elements_at_0_K_eV": {"Ta": -1.85, "Al": -1.29}, "in_equilibrium_with": ["the phases into which the crystal would decompose, in its place", "solid AlP from the Materials Project", "solid TaP from the Materials Project"]}, "unpaired_electrons": {"+2": 0, "+1": 1, "0": 2, "-1": null}, "capture_of_a_carrier": {"charge_before": 0, "captures": "hole", "zero_phonon_line_eV": 1.14, "relaxation_energy_eV": 0.14, "mean_phonon_energy_meV": null, "huang_rhys_factor": null, "classical_barrier_to_nonradiative_capture_eV": null, "emission_peak_if_radiative_eV": 1.0, "emission_width_at_300_K_eV": 0.2}}, "bader_charges": {"method": "Bader's partition of r²SCAN's density in our DFT code, on VASP's structures and spins, in units of e. They are usually much smaller than formal charges.", "by_the_cell's_charge": {"+2": {"guest": 1.75, "atom_that_it_replaces": 2.2, "nearest_neighbours": [{"element": "P", "count": 4, "mean_charge": -1.29, "in_the_perfect_crystal": -1.59}]}, "+1": {"guest": 1.6, "atom_that_it_replaces": 2.2, "nearest_neighbours": [{"element": "P", "count": 4, "mean_charge": -1.35, "in_the_perfect_crystal": -1.59}]}, "0": {"guest": 1.43, "atom_that_it_replaces": 2.2, "nearest_neighbours": [{"element": "P", "count": 4, "mean_charge": -1.38, "in_the_perfect_crystal": -1.59}]}, "−1": {"guest": 1.3, "atom_that_it_replaces": 2.2, "nearest_neighbours": [{"element": "P", "count": 4, "mean_charge": -1.41, "in_the_perfect_crystal": -1.59}]}}}, "second_code": {"method": "Our DFT code repeated the stable states in r²SCAN as single points on VASP's structures and spins, with its own PAW files and its own energies of the elements. It then searched each for a lower electronic state, with the spin free and the atoms held. The structures, the band edges, any change in a larger supercell and any hydrogen-like estimate are taken from the first calculation, so those aren't checked.", "levels_above_valence_band": {"(+2/+1)": {"VASP_eV": 0.59, "dft_eV": 0.6, "difference_as_percent_of_the_gap": 0.2}, "(+1/0)": {"VASP_eV": 1.14, "dft_eV": 1.13, "difference_as_percent_of_the_gap": -0.3}, "(0/−1)": {"VASP_eV": 2.24, "dft_eV": 2.23, "difference_as_percent_of_the_gap": -0.3}}, "formation_energy_from_the_elements_in_mid_gap": {"VASP_eV": 2.27, "dft_eV": 2.27, "difference_as_percent": 0.0}, "search_by_charge": {"+2": "It found no state more than 0.05 eV lower.", "+1": "It found no state more than 0.05 eV lower.", "0": "It found no state more than 0.05 eV lower.", "−1": "It found no state more than 0.05 eV lower."}}, "g0w0": {"method": "Our DFT code ran G₀W₀ from r²SCAN, without spin–orbit coupling, on the host's own cell, with a k-mesh of 4×4×3, and on the defect's closed shells, with the supercell's 48 sites and one k-point. A closed shell's quasiparticle gives the level with the atoms held, and our own code corrects that for the cell's size, taking its charge as a point. VASP's energy of the relaxation that follows is added where an electron leaves, and subtracted where one arrives. A level that takes several electrons at once is the mean of its steps. These levels weren't converged in the cell's size or checked against measurements, and a d or f level can depend strongly on the functional from which G₀W₀ starts.", "host's_gap_eV": 2.49, "levels": {"(+2/+1)": {"r²SCAN's_level_as_percent_of_HSE06's_gap": 26, "G₀W₀'s_level_above_its_valence_band_eV": 0.74, "as_percent_of_its_gap": 30, "steps": [{"from_charge": 2, "to_charge": 1, "G₀W₀'s_level_with_the_atoms_held_eV": 0.81, "r²SCAN's_relaxation_energy_eV": 0.13, "change_in_a_larger_supercell_eV": 0.06}]}}}}, "HSE06": {"method": {"name": "HSE06 supercell at one k-point, with the atoms relaxed from where r²SCAN left them after a search in PBEsol, and corrected for its size, with r²SCAN's changes of energy in a larger supercell of 96 atoms", "program": "Our DFT code, after the semilocal runs in VASP 6.6.1, with our own scripts for the search, the relaxations and the size correction", "known_error": "As it's run here, against 33 measured levels of 4d and 5d metals on a site (21 in Si or Ge), this method was 0.12 eV off on average, or 10% of the gap (32% at worst), and mostly too high, where guessing mid-gap is 26% off. Any that it didn't find in the gap (6) count as at its edge. That passed our mark. The tests of the method as it's run here weren't blind: the calculation, and our rules for which values count, were refined after results on those cases had been seen, though nothing was fitted to them."}, "values": {"host_band_gap_eV": 2.27, "stable_charges": [2, 1, 0, -1], "transition_levels": [{"charges": "+2/+1", "above_valence_band_eV": 0.5, "below_conduction_band_eV": 1.77}, {"charges": "+1/0", "above_valence_band_eV": 1.1, "below_conduction_band_eV": 1.17}, {"charges": "0/-1", "above_valence_band_eV": 2.19, "below_conduction_band_eV": 0.07}], "capture_of_a_carrier": {"charge_before": 1, "captures": "electron", "zero_phonon_line_eV": 1.17, "relaxation_energy_eV": 0.13, "mean_phonon_energy_meV": null, "huang_rhys_factor": null, "classical_barrier_to_nonradiative_capture_eV": null, "emission_peak_if_radiative_eV": 1.04, "emission_width_at_300_K_eV": 0.19}}}, "DD-RSH-CAM": {"method": {"name": "DD-RSH-CAM supercell at one k-point, with the atoms relaxed from where r²SCAN left them after a search in PBEsol, and corrected for its size, with r²SCAN's changes of energy in a larger supercell of 96 atoms", "program": "Our DFT code, after the semilocal runs in VASP 6.6.1, with our own scripts for the search, the relaxations and the size correction", "known_error": "As it's run here, against 31 measured levels of 4d and 5d metals on a site (21 in Si or Ge), this method was 0.17 eV off on average, or 13% of the gap (32% at worst), and mostly too high, where guessing mid-gap is 25% off. Any that it didn't find in the gap (6) count as at its edge. That passed our mark. It gave no value for 2 more. The tests of the method as it's run here weren't blind: the calculation, and our rules for which values count, were refined after results on those cases had been seen, though nothing was fitted to them."}, "values": {"host_band_gap_eV": 2.38, "stable_charges": [2, 1, 0, -1], "transition_levels": [{"charges": "+2/+1", "above_valence_band_eV": 0.54, "below_conduction_band_eV": 1.83}, {"charges": "+1/0", "above_valence_band_eV": 1.14, "below_conduction_band_eV": 1.23}, {"charges": "0/-1", "above_valence_band_eV": 2.26, "below_conduction_band_eV": 0.12}], "capture_of_a_carrier": {"charge_before": 1, "captures": "electron", "zero_phonon_line_eV": 1.23, "relaxation_energy_eV": 0.14, "mean_phonon_energy_meV": 36, "huang_rhys_factor": 3.9, "classical_barrier_to_nonradiative_capture_eV": 2.14, "emission_peak_if_radiative_eV": 1.09, "emission_width_at_300_K_eV": 0.21}}}}, "agreement": "The functionals r²SCAN, HSE06 and DD-RSH-CAM agree that this defect can turn positive (a donor level) or negative (an acceptor level), and that it is stable at a charge of +2, +1, 0 and −1. A level counts here however deep it is, and needn't dope the crystal. Of the levels that can be compared, (+2/+1) differs most: r²SCAN, HSE06 and DD-RSH-CAM put it 26%, 22% and 23% of the way up their gaps, and differ by 4% of the gap. These results aren't independent: the hybrids start from r²SCAN's structures and spins, or from each other's, and try no other charge, and r²SCAN takes HSE06's band edges.", "formation_energy_from_the_elements_in_mid_gap": {"about": "The guest comes from its element at 0 K, and any atom that it replaces returns to its own, so no compound limits their chemical potentials. The Fermi level is in the middle of HSE06's gap, and each method has its own lowest charge there. The elements have r²SCAN's structures and magnetic orders in each method, but for weak moments and moves worth under 0.05 eV, and any change that r²SCAN found in a larger supercell is added in each. Unless it's noted otherwise, the r²SCAN and rev-vdW-DF2 values are VASP's, shifted by our DFT code's difference from it on single points in r²SCAN. The HSE06 value comes from the same code and supercells as its levels, with no dispersion forces. The rev-vdW-DF2 value comes from single points in VASP on r²SCAN's structures and spins, at each charge within 0.5 eV of the lowest in r²SCAN. HSE06's and rev-vdW-DF2's formation energies haven't been checked against measurements. The charge in mid-gap is +1 in r²SCAN, 0 in HSE06, +1 in rev-vdW-DF2. HSE06's value rests on elemental Ta, and a hybrid is poorly suited to a metal with partly filled d bands.", "r²SCAN": {"program": "VASP, shifted towards our DFT code", "charge": 1, "energy_eV": 2.27}, "HSE06": {"program": "our DFT code", "charge": 0, "energy_eV": 2.32, "by_charge_with_fermi_level_at_valence_band_top_eV": {"+2": 0.72, "+1": 1.22, "0": 2.32, "−1": 4.51}}, "rev-vdW-DF2": {"program": "VASP, shifted towards our DFT code", "charge": 1, "energy_eV": 2.56}, "agreement": {"on_the_sign": "they agree", "spread_eV": 0.29, "spread_as_percent_of_the_mean_size": 12}}, "explaining_quantities": {"about": "These are for the first supercell, and the charges that came out stable, except those whose energy is only an estimate. Each functional relaxes from the last one's structure, and stops once it's predicted to gain under 8 meV more (16 in r²SCAN, after its first step), so distances may be a few hundredths of an Å off its own minimum, or still the last one's. One k-point can split bonds that should be equal, by as much as 6% for a soft centre in a narrow gap, and so a splitting of that size doesn't show a real distortion. A guest's move off its site may be false too. Orbitals are Kohn–Sham ones at the supercell's one k-point, which misses the band edges, and count from that functional's own valence-band top with no correction for the cell's charge, so they aren't transition levels. The nearest atoms needn't all be bonded.", "host_band_edges_on_r²SCAN's_structure_with_the_mean_potentials_aligned": {"r²SCAN": {"valence_band_top_eV": 0.0, "conduction_band_bottom_eV": 1.92}, "HSE06": {"valence_band_top_eV": -0.27, "conduction_band_bottom_eV": 2.0}}, "host_static_permittivity_in_r²SCAN_principal_values": [10.9, 10.9, 11.0], "r²SCAN": {"moments_and_shares": "within VASP's atomic spheres", "nearest_atoms_of_the_replaced_atom_Å": {"P": [2.39, 2.39, 2.39, 2.39]}, "by_charge": {"+2": {"no_atom_moved_in_this_functional": true, "nearest_atoms_Å": {"P": [2.39, 2.39, 2.4, 2.4]}, "guest_off_its_site_Å": 0.01, "largest_move_of_a_host_atom_Å": 0.07, "the_cell's_moment_μB": 0, "highest_filled_orbital": {"eV": -0.48, "percent_on_the_guest": 1}, "lowest_empty_orbital": {"eV": 0.82, "percent_on_the_guest": 74}}, "+1": {"nearest_atoms_Å": {"P": [2.43, 2.43, 2.44, 2.44]}, "guest_off_its_site_Å": 0.01, "largest_move_of_a_host_atom_Å": 0.07, "the_cell's_moment_μB": 1, "moment_on_the_guest_μB": 0.61, "highest_filled_orbital": {"eV": 0.56, "percent_on_the_guest": 74}, "lowest_empty_orbital": {"eV": 1.15, "percent_on_the_guest": 65}}, "0": {"nearest_atoms_Å": {"P": [2.45, 2.45, 2.46, 2.46]}, "guest_off_its_site_Å": 0.01, "largest_move_of_a_host_atom_Å": 0.07, "the_cell's_moment_μB": 2, "moment_on_the_guest_μB": 1.11, "highest_filled_orbital": {"eV": 1.02, "percent_on_the_guest": 66}, "lowest_empty_orbital": {"eV": 2.06, "percent_on_the_guest": 47}}, "-1": {"is_settled": false, "nearest_atoms_Å": {"P": [2.45, 2.46, 2.46, 2.46]}, "guest_off_its_site_Å": 0.1, "largest_move_of_a_host_atom_Å": 0.17, "the_cell's_moment_μB": 3, "moment_on_the_guest_μB": 1.32, "highest_filled_orbital": {"eV": 1.96, "percent_on_the_guest": 49}, "lowest_empty_orbital": {"eV": 2.15, "percent_on_the_guest": 25}}}}, "HSE06": {"moments_and_shares": "Hirshfeld's and Voronoi's, in our DFT code", "nearest_atoms_of_the_replaced_atom_Å": {"P": [2.39, 2.39, 2.39, 2.39]}, "by_charge": {"+2": {"nearest_atoms_Å": {"P": [2.4, 2.4, 2.41, 2.41]}, "guest_off_its_site_Å": 0.01, "largest_move_of_a_host_atom_Å": 0.08, "the_cell's_moment_μB": 0, "highest_filled_orbital": {"eV": -0.51, "percent_on_the_guest": 1}, "lowest_empty_orbital": {"eV": 1.29, "percent_on_the_guest": 49}}, "+1": {"nearest_atoms_Å": {"P": [2.43, 2.43, 2.43, 2.43]}, "guest_off_its_site_Å": 0.0, "largest_move_of_a_host_atom_Å": 0.07, "the_cell's_moment_μB": 1, "moment_on_the_guest_μB": 0.73, "highest_filled_orbital": {"eV": 0.45, "percent_on_the_guest": 50}, "lowest_empty_orbital": {"eV": 1.64, "percent_on_the_guest": 45}}, "0": {"nearest_atoms_Å": {"P": [2.45, 2.45, 2.45, 2.46]}, "guest_off_its_site_Å": 0.0, "largest_move_of_a_host_atom_Å": 0.07, "the_cell's_moment_μB": 2, "moment_on_the_guest_μB": 1.34, "highest_filled_orbital": {"eV": 1.0, "percent_on_the_guest": 47}, "lowest_empty_orbital": {"eV": 2.46, "percent_on_the_guest": 21}}, "-1": {"nearest_atoms_Å": {"P": [2.45, 2.46, 2.46, 2.47]}, "guest_off_its_site_Å": 0.12, "largest_move_of_a_host_atom_Å": 0.19, "the_cell's_moment_μB": 3, "moment_on_the_guest_μB": 1.72, "highest_filled_orbital": {"eV": 1.94, "percent_on_the_guest": 34}, "lowest_empty_orbital": {"eV": 2.52, "percent_on_the_guest": 11}}}}, "DD-RSH-CAM": {"moments_and_shares": "Hirshfeld's and Voronoi's, in our DFT code", "nearest_atoms_of_the_replaced_atom_Å": {"P": [2.39, 2.39, 2.39, 2.39]}, "by_charge": {"+2": {"nearest_atoms_Å": {"P": [2.4, 2.4, 2.41, 2.41]}, "guest_off_its_site_Å": 0.01, "largest_move_of_a_host_atom_Å": 0.08, "the_cell's_moment_μB": 0, "highest_filled_orbital": {"eV": -0.51, "percent_on_the_guest": 1}, "lowest_empty_orbital": {"eV": 1.45, "percent_on_the_guest": 48}}, "+1": {"no_atom_moved_in_this_functional": true, "nearest_atoms_Å": {"P": [2.43, 2.43, 2.43, 2.43]}, "guest_off_its_site_Å": 0.01, "largest_move_of_a_host_atom_Å": 0.07, "the_cell's_moment_μB": 1, "moment_on_the_guest_μB": 0.74, "highest_filled_orbital": {"eV": 0.36, "percent_on_the_guest": 49}, "lowest_empty_orbital": {"eV": 1.8, "percent_on_the_guest": 44}}, "0": {"no_atom_moved_in_this_functional": true, "nearest_atoms_Å": {"P": [2.45, 2.45, 2.45, 2.46]}, "guest_off_its_site_Å": 0.01, "largest_move_of_a_host_atom_Å": 0.07, "the_cell's_moment_μB": 2, "moment_on_the_guest_μB": 1.36, "highest_filled_orbital": {"eV": 0.93, "percent_on_the_guest": 46}, "lowest_empty_orbital": {"eV": 2.61, "percent_on_the_guest": 15}}, "-1": {"nearest_atoms_Å": {"P": [2.45, 2.46, 2.46, 2.47]}, "guest_off_its_site_Å": 0.13, "largest_move_of_a_host_atom_Å": 0.19, "the_cell's_moment_μB": 3, "moment_on_the_guest_μB": 1.73, "highest_filled_orbital": {"eV": 1.92, "percent_on_the_guest": 33}, "lowest_empty_orbital": {"eV": 2.65, "percent_on_the_guest": 10}}}}}, "structure": {"host": {"relaxed_in": "r²SCAN", "relaxed_by": "our DFT code", "cell": {"a": 4.016, "c": 5.694}, "sites": [["In", "1a", 0, 0, 0], ["Al", "1c", 0.5, 0.5, 0.5], ["P", "2g", 0, 0.5, 0.2724]], "starting_structure": "a calculated one, made by putting other elements into a structure from the Materials Project or the Crystallography Open Database and relaxing it with the learned potential PET-OMat"}, "defect_in_r²SCAN": {"supercell_vectors_Å": [[-4.016, -8.033, -5.694], [4.016, -8.033, 5.694], [-8.033, 4.016, 5.694]], "the_16_nearest_atoms_from_the_guest_by_charge_Å": {"+2": [["P", 2.01, 0.01, -1.3], ["P", -2.01, 0.0, -1.3], ["P", 0.0, 2.03, 1.29], ["P", 0.01, -2.03, 1.28], ["In", -2.06, -2.0, 2.87], ["In", 2.07, -2.0, 2.86], ["In", 2.06, 2.0, 2.87], ["Al", 4.06, 0.01, 0.03], ["Al", -4.06, 0.01, 0.02], ["In", -2.06, 2.01, 2.88], ["Al", 0.0, -4.07, -0.05], ["In", 2.0, -2.06, -2.89], ["Al", 0.0, 4.07, -0.05], ["In", -1.99, 2.06, -2.9], ["In", -1.99, -2.06, -2.9], ["In", 2.01, 2.08, -2.89]], "+1": [["P", 2.06, 0.01, -1.29], ["P", -2.06, 0.0, -1.29], ["P", 0.0, 2.07, 1.29], ["P", 0.0, -2.07, 1.29], ["In", 2.05, -2.0, 2.85], ["In", 2.01, -2.03, -2.86], ["In", 2.04, 2.0, 2.86], ["In", -2.04, -2.01, 2.87], ["In", -2.0, -2.04, -2.88], ["In", -2.04, 2.01, 2.88], ["In", -2.0, 2.04, -2.88], ["In", 2.02, 2.05, -2.87], ["Al", 0.01, -4.07, -0.03], ["Al", 0.0, 4.07, -0.03], ["Al", -4.07, 0.0, 0.02], ["Al", 4.08, 0.01, 0.03]], "0": [["P", 0.0, -2.07, 1.32], ["P", -0.01, 2.07, 1.32], ["P", 2.07, 0.01, -1.33], ["P", -2.07, 0.0, -1.33], ["In", 2.02, -2.01, 2.85], ["In", 2.02, 2.03, 2.85], ["In", -2.03, -2.02, 2.86], ["Al", 0.01, -4.04, -0.01], ["In", 2.02, -2.02, -2.87], ["In", -2.03, 2.02, 2.86], ["Al", -0.01, 4.05, -0.01], ["In", -2.02, -2.02, -2.87], ["Al", 4.05, 0.01, 0.0], ["In", -2.02, 2.02, -2.88], ["In", 2.02, 2.04, -2.87], ["Al", -4.06, 0.0, -0.01]], "-1, not settled": [["P", -2.07, 0.0, -1.31], ["P", 0.1, -2.03, 1.38], ["P", 0.11, 2.03, 1.38], ["P", 2.13, 0.01, -1.23], ["In", -1.93, -2.02, -2.81], ["In", -1.94, 2.03, -2.81], ["Al", -3.99, 0.0, 0.06], ["Al", 0.08, -4.01, 0.08], ["Al", 0.07, 4.02, 0.07], ["In", 2.11, -1.98, -2.79], ["In", -1.9, 2.02, 2.91], ["In", -1.91, -2.02, 2.91], ["In", 2.1, 2.0, -2.8], ["In", 2.1, -2.02, 2.92], ["Al", 4.12, 0.02, 0.06], ["In", 2.11, 2.05, 2.93]]}}}, "notes": {"on all the methods": ["Charges from +2 to −2 were calculated, in a supercell of 48 atoms whose images lie 10.6 Å apart. There, at one mean-value k-point, away from Γ, VASP relaxed 43 defect structures with PBEsol, and then, with r²SCAN, the best at each charge that the defect held. A relaxation stops, often at its first step in the second functional, once it is predicted to gain under 4 meV more in the first or 8 meV in the second (16 after its first step), and that gain is counted. One that runs out of steps may have up to 50 meV left. The size correction (after Kumagai and Oba) uses a static permittivity of 10.9 to 11.0 by axis. Of the structures in PBEsol, 24 began from random distortions, at charges of +2, +1, 0 and −1. Where PBEsol left other forms near the best there, the lowest few were relaxed in r²SCAN too. That stage found no clearly lower state that is counted.", "Only the nearest neighbours are listed, so longer bonds may be left out.", "Every value leaves out spin–orbit coupling, which in r²SCAN narrows the host's gap by 0.05 eV (3%). It is strong in the 5d shell of Ta, so any level or spin that involves that shell is less sure.", "The host was relaxed with its symmetry kept. On a coarser k-mesh that both codes took, VASP's gap with the supercell's PAW files differs from our DFT code's in HSE06 by +0.003 eV (+0.1%), and in DD-RSH-CAM by +0.011 eV (+0.5%).", "DD-RSH-CAM's share of exact exchange comes from the electronic permittivity in r²SCAN, and wasn't made self-consistent. Fitted to the screening in the random-phase approximation on r²SCAN's bands, its inverse range is 1.22 Å⁻¹.", "The search can still miss a lower structure. In 91 settled defects of a random sample, twelve further random starting structures at each charge that they held lowered the least energy at some Fermi level by over 0.1 eV in 11, in r²SCAN's first supercell. The median of those falls was 0.4 eV (17% of the gap), and the largest 1.9 eV. Counting unstable charges too, 27 of 424 states fell by over 0.1 eV. This record's values include no such further random structures.", "To scale any error here, 0.1 eV is 4.4% of this crystal's gap in HSE06. The tests and other runs of ours that the methods' notes cite mostly used earlier builds of the programs."], "on r²SCAN": ["Aligned by the mean electrostatic potential, HSE06's valence-band top lies 0.27 eV below r²SCAN's, and its conduction-band bottom 0.08 eV above r²SCAN's, whose gap is 1.92 eV with the supercell's settings. Unless it is said below, a deep level stays put while those edges move, so its depth changes by that edge's shift.", "With r²SCAN, VASP also relaxed the states that are stable or nearly so in a larger supercell, of 96 atoms whose images lie 13.9 Å apart, and corrected them likewise. That changed their energies by +0.04 eV at +2, +0.10 eV at +1, +0.03 eV at 0 and −0.14 eV at −1. The results include those changes, while the structures and the relaxation that follows a capture are the first cell's. Any other charge takes the change of the nearest one that was repeated. Counting from the valence-band top, the first cell alone gave (+2/+1) at 0.53 eV; (+1/0) at 1.21 eV. A still larger cell might move (0/−1) by up to as much again, either way.", "At a charge of +2, it has 4 P at 2.40 Å, where Al had 4 P at 2.39 Å. At a charge of +1, with one unpaired electron and 80% of the atoms' spin on one Ta, it has 4 P at 2.43 Å, where Al had 4 P at 2.39 Å. At a charge of 0, with two unpaired electrons and 76% of the atoms' spin on one Ta, it has 4 P at 2.46 Å, where Al had 4 P at 2.39 Å. At a charge of −1, with three unpaired electrons and 69% of the atoms' spin on one Ta, it has 4 P at 2.46 Å, where Al had 4 P at 2.39 Å.", "These energies put the crystal 14 meV per atom above its competing phases of other formulas, which is within the functional's error, so it is taken as level with them, which narrows the chemical potentials' range or fixes them.", "At a charge of 0 the defect can capture a hole from the valence-band top, which frees 1.14 eV. The atoms then move, by 1.0 amu^½ Å in mass-weighted distance, and give 0.14 eV to phonons, so the emission peaks at 1.00 eV. Of that relaxation, 0.06 eV is the correction for the cell's size, mostly for the ions' polarisation beyond it. The motion and its forces are only those within the cell. They relax too little within the cell for the phonons' energy to be told from noise, but by a classical estimate the band is 0.20 eV wide at half its height at 300 K. As it came, that energy is 39 meV, for a Huang–Rhys factor of 3.5, which is only for information. The two states' parabolas cross 1.8 eV up, which is the classical barrier to capture without light. Any error in HSE06's gap passes into these energies. This isn't the light of a transition within Ta's own d or f shells, which wasn't calculated. With so little relaxation the barrier can't be told from noise either. In our tests of an earlier version of this method in GaN, emission peaks were 0.15 to 0.9 eV too low, or 4 to 26% of its gap.", "Where Ta has a partly filled d or f shell, its levels are less sure, since r²SCAN misplaces such a shell. The spin isn't settled, since in the first supercell, with one unpaired electron the charge of −1 lies only about 0.06 eV higher than with three.", "At a charge of −2, where it isn't stable, the last carriers may be the band's own, which only so small a cell holds near the defect. The level (0/−1) lies inside r²SCAN's own conduction band, and would leave the gap if it moved with that edge to HSE06's. The level (0/−1) lies so near the conduction-band bottom that the charge −1 may not be stable.", "The chemical potentials rest on energies at 0 K in r²SCAN, by our DFT code, of the elements, the host and any competing phases, each relaxed within its symmetry and searched for lower magnetic states in small cells. Those phases were picked from lists of known and predicted crystals by earlier calculations and learned potentials' estimates, so one may have been missed. Unmeasured cells that seem to be only the host with a little of the guest weren't counted.", "The formation energy depends only on the difference between the two chemical potentials, and other pairs may give the same."], "on HSE06": ["Our DFT code then relaxed the perfect cell and six of the defect's structures in HSE06, on the same lattice. The perfect cell's atoms hardly moved. The valence-band top and the gap of 2.27 eV are HSE06's by our DFT code for the crystal's own cell, whose atoms were relaxed likewise, but on a k-mesh and with its symmetry kept. That hardly changed the gap.", "At each structure's end our DFT code searched for a lower electronic state, with the net spin free. The atoms were held in that search, so it can miss a state that is lower only once they have moved. For the states that count it found none more than 0.03 eV lower.", "With r²SCAN, VASP also relaxed the states that are stable or nearly so in a larger supercell, of 96 atoms whose images lie 13.9 Å apart, and corrected them likewise. That changed their energies by +0.04 eV at +2, +0.10 eV at +1, +0.03 eV at 0 and −0.14 eV at −1. HSE06 wasn't run in that cell, and its energies at those charges are given the same changes. A still larger cell might move a level by up to as much again, either way. Any other charge takes the change of the nearest one that was repeated.", "As the Fermi level rises through the gap, the defect's charge goes from +2 to +1, then 0, then −1. (+2/+1) lies 0.50 eV above the valence-band top and 1.77 eV below the conduction-band bottom. (+1/0) lies 1.10 eV above the valence-band top and 1.17 eV below the conduction-band bottom. (0/−1) lies 2.19 eV above the valence-band top and 0.07 eV below the conduction-band bottom.", "Counting from the valence-band top, the study from r²SCAN's energies, in the same gap, has (+2/+1) at 0.60 eV; (+1/0) at 1.14 eV; (0/−1) at 2.24 eV.", "At a charge of +2, it has 4 P at 2.40 Å, where Al had 4 P at 2.39 Å. At a charge of +1, with one unpaired electron and 72% of the atoms' spin on one Ta, it has 4 P at 2.43 Å, where Al had 4 P at 2.39 Å. At a charge of 0, with two unpaired electrons and 67% of the atoms' spin on one Ta, it has 4 P at 2.45 Å, where Al had 4 P at 2.39 Å. At a charge of −1, with three unpaired electrons and 57% of the atoms' spin on one Ta, it has 4 P at 2.46 Å, where Al had 4 P at 2.39 Å.", "The defect's own relaxation in HSE06 gained 0.00 eV at +2, 0.00 eV at +1, 0.00 eV at 0, 0.02 eV at −1 and 0.01 eV at −2.", "At a charge of +1 the defect can capture an electron from the conduction-band bottom, which frees 1.17 eV. The atoms then move, by 1.0 amu^½ Å in mass-weighted distance, and give 0.13 eV to phonons, so the emission peaks at 1.04 eV. Of that relaxation, 0.05 eV is the correction for the cell's size, mostly for the ions' polarisation beyond it. The motion and its forces are only those within the cell. They relax too little within the cell for the phonons' energy to be told from noise, but by a classical estimate the band is 0.19 eV wide at half its height at 300 K. As it came, that energy is 37 meV, for a Huang–Rhys factor of 3.6, which is only for information. The two states' parabolas cross 2.0 eV up, which is the classical barrier to capture without light. Any error in HSE06's gap passes into these energies. This isn't the light of a transition within Ta's own d or f shells, which wasn't calculated. With so little relaxation the barrier can't be told from noise either. This hybrid's light, as it's calculated here, wasn't checked against measurement.", "Where Ta has a partly filled d or f shell, its levels are less sure, since its starting structures and spins come from semilocal functionals, and a hybrid too can misplace such a shell.", "The level (0/−1) lies so near the conduction-band bottom that the charge −1 may not be stable."], "on DD-RSH-CAM": ["Our DFT code then relaxed the perfect cell and six of the defect's structures in DD-RSH-CAM, on the same lattice. The perfect cell's atoms moved by up to 0.01 Å, which gained 0.00 eV, and the defect's structures were given the same moves beforehand. The valence-band top and the gap of 2.38 eV are DD-RSH-CAM's by our DFT code for the crystal's own cell, whose atoms were relaxed likewise, but on a k-mesh and with its symmetry kept. That hardly changed the gap. DD-RSH-CAM's share of exact exchange falls from 100% at short range to 12% at long range, which is the inverse of the crystal's electronic permittivity, and is half way between at 0.4 Å.", "At each structure's end our DFT code searched for a lower electronic state, with the net spin free. The atoms were held in that search, so it can miss a state that is lower only once they have moved. For the states that count it found none more than 0.03 eV lower.", "With r²SCAN, VASP also relaxed the states that are stable or nearly so in a larger supercell, of 96 atoms whose images lie 13.9 Å apart, and corrected them likewise. That changed their energies by +0.04 eV at +2, +0.10 eV at +1, +0.03 eV at 0 and −0.14 eV at −1. DD-RSH-CAM wasn't run in that cell, and its energies at those charges are given the same changes. A still larger cell might move a level by up to as much again, either way. Any other charge takes the change of the nearest one that was repeated.", "As the Fermi level rises through the gap, the defect's charge goes from +2 to +1, then 0, then −1. (+2/+1) lies 0.54 eV above the valence-band top and 1.83 eV below the conduction-band bottom. (+1/0) lies 1.14 eV above the valence-band top and 1.23 eV below the conduction-band bottom. (0/−1) lies 2.26 eV above the valence-band top and 0.12 eV below the conduction-band bottom.", "Counting from the valence-band top, the study from r²SCAN's energies, in HSE06's gap of 2.3 eV, has (+2/+1) at 0.60 eV; (+1/0) at 1.14 eV; (0/−1) at 2.24 eV. That puts (+2/+1) 1.67 eV, (+1/0) 1.13 eV and (0/−1) 0.03 eV below HSE06's conduction-band bottom.", "At a charge of +2, it has 4 P at 2.40 Å, where Al had 4 P at 2.39 Å. At a charge of +1, with one unpaired electron and 74% of the atoms' spin on one Ta, it has 4 P at 2.43 Å, where Al had 4 P at 2.39 Å. At a charge of 0, with two unpaired electrons and 68% of the atoms' spin on one Ta, it has 4 P at 2.45 Å, where Al had 4 P at 2.39 Å. At a charge of −1, with three unpaired electrons and 58% of the atoms' spin on one Ta, it has 4 P at 2.46 Å, where Al had 4 P at 2.39 Å.", "The defect's own relaxation in DD-RSH-CAM gained 0.00 eV at +2, 0.00 eV at +1, 0.00 eV at 0, 0.02 eV at −1 and 0.01 eV at −2.", "At a charge of +1 the defect can capture an electron from the conduction-band bottom, which frees 1.23 eV. The atoms then move, by 1.0 amu^½ Å in mass-weighted distance, and give 0.14 eV to phonons, so the emission peaks at 1.09 eV. Of that relaxation, 0.05 eV is the correction for the cell's size, mostly for the ions' polarisation beyond it. The motion and its forces are only those within the cell. By the forces that set off that motion, the phonons' mean energy is 36 meV, and so the Huang–Rhys factor is 3.9. That makes the band 0.17 eV wide at half its height in the cold, and 0.21 eV at 300 K. The two states' parabolas cross 2.1 eV up, which is the classical barrier to capture without light. Any error in DD-RSH-CAM's gap passes into these energies. Stiff modes rule the phonons' mean energy, so the Huang–Rhys factor is a lower bound. This isn't the light of a transition within Ta's own d or f shells, which wasn't calculated. This hybrid's light, as it's calculated here, wasn't checked against measurement.", "Where Ta has a partly filled d or f shell, its levels are less sure, since its starting structures and spins come from semilocal functionals, and a hybrid too can misplace such a shell."]}, "run_times": ["HSE06 single point, with a search for lower states, in our DFT code, 2 runs (48 atoms): 66 to 336 s each on 8 vCPUs (AMD EPYC, Intel Xeon).", "HSE06 relaxation, with a search for lower states, in our DFT code, 7 runs (48 atoms): 31 to 996 s each on 8 vCPUs (AMD EPYC, Intel Xeon).", "HSE06 band edges of the host in our DFT code (4 atoms): 3 s on 16 vCPUs (AMD EPYC).", "HSE06 relaxation of the host's own cell in our DFT code (4 atoms): 10 s on 8 vCPUs (Intel Xeon).", "HSE06 band edges of the host in our DFT code (4 atoms): 5 s on 8 vCPUs (AMD EPYC).", "DD-RSH-CAM single point, with a search for lower states, in our DFT code, 2 runs (48 atoms): 85 to 765 s each on 8 vCPUs (AMD EPYC, Intel Xeon).", "DD-RSH-CAM relaxation, with a search for lower states, in our DFT code, 7 runs (48 atoms): 56 to 880 s each on 8 vCPUs (AMD EPYC, Intel Xeon).", "DD-RSH-CAM band edges of the host in our DFT code (4 atoms): 5 s on 16 vCPUs (AMD EPYC).", "DD-RSH-CAM relaxation of the host's own cell in our DFT code (4 atoms): 28 s on 8 vCPUs (Intel Xeon).", "DD-RSH-CAM band edges of the host in our DFT code (4 atoms): 12 s on 8 vCPUs (Intel Xeon).", "HSE06 single point of a reference in our DFT code, 2 runs (1 atoms): 11 to 13 s each on 8 vCPUs (AMD EPYC).", "r²SCAN single point, with a search for lower states, in our DFT code, 5 runs (48 atoms): 44 to 87 s each on 8 vCPUs (AMD EPYC, Intel Xeon).", "r²SCAN single point of a reference in our DFT code, 2 runs (1 atoms): 5 to 7 s each on 8 vCPUs (Intel Xeon).", "G₀W₀ of the host in our DFT code (4 atoms): 7 s on 16 vCPUs (AMD EPYC).", "G₀W₀ of a doped supercell in our DFT code (48 atoms): 39 s on 16 vCPUs (Intel Xeon)."]}